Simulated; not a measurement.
{"formula": "Sr3MgPt8", "space_group": "R3m", "property": "electric field gradients and quadrupole couplings", "method": {"name": "r²SCAN", "program": "dft", "known_error": "These runs use's own PAW data, which differ from the ground state's."}, "notes": ["The gradients are for atoms at rest. Vzz is the tensor's principal value of largest size. A coupling is the size of eQVzz/h, for the isotope's tabulated quadrupole moment Q (Stone, IAEA, INDC(NDS)-0833, 2021). A site's number counts its element's sites in the structure's order.", "Spin–orbit coupling is left out, which can move the gradients at and beside Pt. In our tests it moved some heavy elements' by next to nothing, and Bi's in Bi₂Se₃ by over half."], "caution": "Some of these results are doubtful; see the notes after them.", "structure": {"cell": {"a": 5.464, "c": 26.777}, "sites": [["Sr", "3a", 0, 0, 0], ["Sr", "3a", 0, 0, 0.1265], ["Sr", "3a", 0, 0, 0.5043], ["Mg", "3a", 0, 0, 0.6287], ["Pt", "3a", 0, 0, 0.3134], ["Pt", "3a", 0, 0, 0.8141], ["Pt", "9b", 0.1655, 0.8345, 0.8995], ["Pt", "9b", 0.1687, 0.8313, 0.3951]], "relaxed_in": "r²SCAN", "starting_structure": "a calculated one from the Alexandria database"}, "values": {"sites": {"Sr1": {"Vzz_1e21_V_per_m2": 2.35, "asymmetry": 0.0, "isotope": "87Sr", "quadrupole_coupling_size_MHz": 17.4, "highest_NQR_line_MHz": 2.89}, "Sr2": {"Vzz_1e21_V_per_m2": 0.03}, "Sr3": {"Vzz_1e21_V_per_m2": -1.55, "asymmetry": 0.0, "isotope": "87Sr", "quadrupole_coupling_size_MHz": 11.4, "highest_NQR_line_MHz": 1.9}, "Mg": {"Vzz_1e21_V_per_m2": -0.21, "asymmetry": 0.0, "isotope": "25Mg", "quadrupole_coupling_size_MHz": 0.994, "highest_NQR_line_MHz": 0.298}, "Pt1": {"Vzz_1e21_V_per_m2": -18.2, "asymmetry": 0.0, "Vzz_axis": "along c"}, "Pt2": {"Vzz_1e21_V_per_m2": -34.0, "asymmetry": 0.0, "Vzz_axis": "along c"}, "Pt3": {"Vzz_1e21_V_per_m2": -25.8, "asymmetry": 0.44, "Vzz_axis": "at 33° to its shortest bond (to Pt)"}, "Pt4": {"Vzz_1e21_V_per_m2": -25.6, "asymmetry": 0.51, "Vzz_axis": "at 36° to its shortest bond (to Pt)"}}}, "ground_state": {"method": "r²SCAN", "program": "dft", "energy_above_hull_meV_per_atom": 34, "magnetic_order": "none"}, "notes_on_the_results": {"notes": ["By Löwdin's projections in the DFT code, Pt2's d orbitals hold 9.06 electrons, and dxy + dx²−y² − (dxz + dyz)/2 − dz² is +0.15, with z along the axis of Vzz; Pt3's d orbitals hold 9.05 electrons, and dxy + dx²−y² − (dxz + dyz)/2 − dz² is +0.17, with z along the axis of Vzz; Pt4's d orbitals hold 9.05 electrons, and dxy + dx²−y² − (dxz + dyz)/2 − dz² is +0.19, with z along the axis of Vzz. These counts move charge from anions to cations, so they compare only between sites with like neighbours, and to about 0.03 electron. A positive imbalance makes Vzz more positive, but uneven p orbitals, which aren't counted, often outweigh it.", "The gradient at Pt1, Pt2, Pt3 and Pt4 is what is left of large parts that cancel.", "At Sr1, Sr2, Sr3 and Mg, a coarser mesh of k-points may change the gradient by up to a quarter, or by 0.04 × 10²¹ V/m² where it is small.", "We haven't compared a gradient at Pt1, Pt2, Pt3 and Pt4 with measurement, so the known error doesn't cover it.", "At Sr2 the asymmetry comes out as 0.00, and 87Sr's coupling and highest NQR line as 0.207 and 0.035 MHz. Only Vzz is given as a value, and it shows only that the gradient is near zero, since in a metal so small a one may be mostly the k-mesh's noise."]}, "run_times": {"this_property": ["r²SCAN single point with electric field gradients (12 atoms, 864 k-points): 96 s on 4 vCPUs (Intel Xeon).", "r²SCAN single point with electric field gradients on a coarser k-mesh as a check (12 atoms, 500 k-points): 1.8 min on 4 vCPUs (Intel Xeon).", "r²SCAN single point (12 atoms, 500 k-points): 65 s on 4 vCPUs (AMD EPYC).", "Together these used 18 vCPU-minutes."]}}